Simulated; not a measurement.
{"formula": "Ca2CoZnN", "space_group": "P4/mmm", "property": "Bader charges", "method": {"name": "r²SCAN, with Bader's analysis of the density", "program": "our DFT code", "known_error": "In our tests on over 100 crystals, our DFT code's and VASP's mean charges of an element differed by 0.01 e in the median, and by about 0.3 e at most, in perchlorates, where our DFT code's match a calculation with all the electrons."}, "notes": ["A Bader charge is not an oxidation state: in a salt it's usually smaller, and in an alloy it also counts how the atoms share the space.", "Our own script averages the atoms' charges, and gives any maximum of the density on a bond between two like atoms of a non-metal or metalloid to those atoms.", "Electrons between the atoms, as in an electride, count as an atom's unless the density has a maximum there.", "The remaining notes are on the crystal's structure and ground state.", "r²SCAN can give a metal moments that are too large, or that the real one lacks, and can choose the wrong order.", "r²SCAN puts the magnetic metals Cr, Fe and Co too low in energy beside many of their compounds, so this crystal's energy above the hull may be too high."], "structure": {"cell": {"a": 5.023, "c": 3.554}, "sites": [["Ca", "2e", 0, 0.5, 0.5], ["Co", "1a", 0, 0, 0], ["Zn", "1c", 0.5, 0.5, 0], ["N", "1b", 0, 0, 0.5]], "relaxed_in": "r²SCAN", "starting_structure": "a calculated one from the Alexandria database"}, "values": {"mean_charges_e": {"Ca": 1.34, "Co": -0.03, "Zn": -1.08, "N": -1.56}, "mean_basin_volumes_Å3": {"Ca": 13.7, "Co": 19.1, "Zn": 29.4, "N": 13.8}}, "ground_state": {"method": "r²SCAN", "program": "our DFT code", "energy_above_hull_meV_per_atom": 111, "magnetic_order": "antiferromagnetic"}, "run_times": {"this_property": ["Our DFT code, r²SCAN single point with Bader charges (10 atoms, 512 k-points, spin-polarised): 25 s on 16 vCPUs (AMD EPYC)."]}}